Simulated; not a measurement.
{"formula": "K3Zn2MnF9", "space_group": "P4/mmm", "property": "magnetic ground state among collinear orders", "method": {"name": "r²SCAN+U (U = 1.7 eV on Mn)", "program": "dft", "known_error": "On oxides and halides with a U in our tests, it told rightly whether a magnet has a net moment or is an antiferromagnet in 158 of 184, missed measured ordered moments by 0.3 μB on average, and gave an order to 10 of 11 that really have none. Its competing phases and elements may have used any of our builds. Put on one zero, their energies agreed within 0.13 meV per atom in nine of ten, but about one magnetic run in fifty ended in another state."}, "notes": ["The moments are spins alone, and a site's is that within a sphere whose radius is about 0.4 of its atom's shortest bond.", "In our tests on five chlorides and bromides, the gap in r²SCAN with a U was up to 1.5 eV too narrow. We have tested no fluoride, whose gap may be several eV too narrow."], "caution": "Some of these results are doubtful; see the notes after them.", "values": {"magnetic_order": "antiferromagnetic", "kind_of_order_is_decided_in_this_method": true, "net_moment_μB_per_formula_unit": 0.0, "site_moments_μB": {"Mn": [4.18, -4.18]}, "list_of_orders": [{"order": "the ground state's order (spins opposed in all of the Mn–Mn pairs at 4.10 Å and all at 12.26 Å)", "energy_meV_per_magnetic_atom": -27}, {"order": "spins opposed in all of the Mn–Mn pairs at 4.10 Å and none at 12.26 Å", "energy_meV_per_magnetic_atom": -27}, {"order": "spins opposed in half of the Mn–Mn pairs at 4.10 Å and all at 12.26 Å", "energy_meV_per_magnetic_atom": -14.3}, {"order": "spins opposed in half of the Mn–Mn pairs at 4.10 Å and none at 12.26 Å", "energy_meV_per_magnetic_atom": -14.3}, {"order": "parallel spins", "energy_meV_per_magnetic_atom": 0}]}, "structure": {"cell": {"a": 4.103, "c": 12.265}, "sites": [["K", "1a", 0, 0, 0], ["K", "2g", 0, 0, 0.3257], ["Zn", "2h", 0.5, 0.5, 0.1633], ["Mn", "1d", 0.5, 0.5, 0.5], ["F", "1c", 0.5, 0.5, 0], ["F", "2e", 0, 0.5, 0.5], ["F", "2h", 0.5, 0.5, 0.3258], ["F", "4i", 0, 0.5, 0.1633]], "relaxed_in": "r²SCAN+U (U = 1.7 eV on Mn)", "starting_structure": "a calculated one, made by putting other elements into a structure from the Materials Project or the Crystallography Open Database and relaxing it with the learned potential PET-OMat"}, "ground_state": {"method": "r²SCAN+U", "program": "dft", "energy_above_hull_meV_per_atom": 3}, "notes_on_the_results": {"notes": ["By their coarse meshes of k-points, the list's energies can be several meV off.", "Spins are opposed in all of the Mn–Mn pairs at 4.10 Å and in none at 5.80 Å. The spins form alternating (111) layers, 2.8 Å apart. The pairs that F bridges at over 140° are Mn–F–Mn at 4.10 Å (180°), all opposed.", "This is the lowest state found from six collinear starts. The list's distances and energies, per Mn, are from rougher runs with fewer k-points, on the structure relaxed from parallel spins. With the full k-points, and relaxed only where that promised a gain, this state lies 27 meV per Mn below parallel spins. Relaxing this order promised next to no gain, so its structure is the one to which the parallel start relaxed. The list leaves out further states, from 0.0 up."]}}